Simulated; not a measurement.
{"formula": "Sc2Cr4Ga3C3", "space_group": "C2/c", "property": "orbital make-up of the electronic states", "method": {"name": "r²SCAN, with Löwdin's projections of the states", "program": "our DFT code", "known_error": "In our tests on 61 crystals, our DFT code and VASP agreed within 0.05 eV on a centre and 1 point on a share nine times in ten, but another choice of orbitals often changes a share by 10 to 60% of itself, and typically moves a centre by 0.1 eV, or by 0.3 for an early metal's d and 0.7 for a metal's p."}, "notes": ["Our DFT code projects the states on free atoms' orbitals, made orthogonal by Löwdin's method, and our own script averages over energy, so counts and shares are approximate.", "A shell's centre is the mean energy of the middle 80% of its filled states, over all its element's atoms, and its marks are the means around their 10% and 90% points. Its count includes its share of the bonds, so a formally empty shell has one too.", "Energies are from the Fermi level, and states are counted down to −17 eV. A shell may have gaps between its marks, so its centre is a mean and needn't be a level. Weight in a distant band can pull a mark far out, and the centre too.", "Densities of states are of both spins, and are converged to about 5%, except beside narrow peaks and in dips. Those at the Fermi level are averaged over about 0.1 eV, so beside a steep edge they take in its tail.", "The rest of the states lies in shells that aren't named, such as most elements' outer s, or in no orbital, as between the atoms. Most metals' empty p shells aren't projected on, so their neighbours' counts and shares take in part of that weight.", "The d shell of Sc is wide enough to take in part of the neighbours' states, so its weight in the filled states and at the Fermi level can be too high.", "The remaining notes are on the crystal's structure and ground state.", "r²SCAN can give a metal moments that are too large, or that the real one lacks, and can choose the wrong order."], "values": {"filled_shells": {"Sc 3d": {"electrons_per_atom": 1.8, "centre_eV": -2.61, "lower_mark_eV": null, "upper_mark_eV": -0.4}, "Cr 3d": {"electrons_per_atom": 5.0, "centre_eV": -2.44, "lower_mark_eV": -6.0, "upper_mark_eV": -0.5}, "Ga 4s": {"electrons_per_atom": 1.0, "centre_eV": -7.1, "lower_mark_eV": -9.9, "upper_mark_eV": -3.1}, "Ga 4p": {"electrons_per_atom": 2.4, "centre_eV": -3.5, "lower_mark_eV": null, "upper_mark_eV": -1.0}, "C 2p": {"electrons_per_atom": 3.3, "centre_eV": -4.0, "lower_mark_eV": -5.4, "upper_mark_eV": -1.9}}, "states_at_the_fermi_level_per_eV_per_atom": 0.34, "mean_states_per_eV_per_atom_in_ranges_from_the_fermi_level": {"−1.5 to 0 eV": 0.61, "−0.3 to 0 eV": 0.47, "0 to 0.3 eV": 0.25, "0 to 1.5 eV": 0.48}, "shares_at_the_fermi_level_percent": {"Cr 3d": 62, "Sc 3d": 13, "Ga 4p": 11, "C 2p": 10, "Ga 4s": 2, "the rest": 3}, "states_at_the_fermi_level_per_eV_per_atom_of_its_element": {"Sc 3d": 0.26, "Cr 3d": 0.63, "Ga 4s": 0.022, "Ga 4p": 0.15, "C 2p": 0.13}}, "structure": {"cell": {"a": 9.04, "b": 5.225, "c": 13.154, "beta": 103.39}, "sites": [["Sc", "8f", 0.0424, 0.0799, 0.8893], ["Cr", "8f", 0.1087, 0.4068, 0.0763], ["Cr", "8f", 0.2296, 0.4213, 0.4237], ["Ga", "4e", 0, 0.4448, 0.25], ["Ga", "8f", 0.2369, 0.1522, 0.2513], ["C", "4c", 0.25, 0.25, 0], ["C", "8f", 0.0867, 0.2604, 0.4999]], "relaxed_in": "r²SCAN", "starting_structure": "a calculated one from the Open Quantum Materials Database"}, "ground_state": {"method": "r²SCAN", "program": "our DFT code", "energy_above_hull_meV_per_atom": 0, "magnetic_order": "antiferromagnetic"}, "notes_on_the_results": {"notes": ["Part of Sc 3d lies far down, among the s bands, which pull its lower mark down to −8.0 eV, so that isn't given as a value.", "Part of Ga 4p lies far down, among the s bands, which pull its lower mark down to −8.3 eV, so that isn't given as a value.", "Within 1.5 eV of the Fermi level the density of states, per eV and atom and averaged over about 0.1 eV, is highest (0.84) at the lower end of that range. Within 1.5 eV of the Fermi level it is lowest (0.24) at +0.15 eV."]}, "run_times": {"this_property": ["Our DFT code, r²SCAN single point with density of states (24 atoms, 8×8×8 k-mesh, 15×15×15 k-mesh for the density of states, spin-polarised): 21 min on 16 vCPUs (AMD EPYC)."]}}